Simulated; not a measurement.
{"formula": "HfMn2", "space_group": "P6_3/mmc", "property": "relaxed structure and ground state", "method": {"name": "AM05", "program": "VASP 6.6.1", "in_general": "The crystal is relaxed with density functional theory in VASP, a plane-wave PAW code, using AM05, a GGA functional, with spin. DFT starts from a learned potential's guess (PET-MAD or PET-OMat) where that lies near the starting structure, and from the starting structure too where the guess goes far. A few collinear magnetic orders are tried wherever a moment survives, and the relaxation keeps the starting symmetry unless such an order lowers it. All this is at 0 K, for perfectly ordered crystals, without zero-point energy, spin–orbit coupling, a Hubbard U or long-range dispersion forces. VASP gives the energies, forces and stresses, and our own optimiser moves the atoms and the cell, with the stress corrected for the finite cutoff."}, "structure": {"cell": {"a": 4.822, "c": 8.012}, "sites": [["Hf", "4f", "1/3", "2/3", 0.0631], ["Mn", "2a", 0, 0, 0], ["Mn", "6h", 0.829, 0.658, 0.25]], "relaxed_in": "AM05", "starting_structure": "a measured one from the Crystallography Open Database", "before_relaxation": {"space_group": "P6_3/mmc", "cell": {"a": 4.995, "c": 8.213}, "sites": [["Hf", "4f", "1/3", "2/3", 0.063], ["Mn", "2a", 0, 0, 0], ["Mn", "6h", 0.833, 0.666, 0.25]]}}, "values": {"volume_Å3_per_atom": 13.44, "density_g_per_cm3": 11.87, "formation_energy_eV_per_atom": -0.303, "band_gap_eV": 0.0, "magnetic_order": "none"}, "measured": ["Measured at an unlisted temperature: a = 4.995 Å and c = 8.213 Å (Wernick and Haszko, Journal of Physics and Chemistry of Solids 18, 207, 1961; COD 1523075). The relaxed volume is 9.1% smaller. In the measured cell, the relaxed fractional coordinates put every atom within 0.04 Å of its measured place."], "notes_on_the_results": {"notes": ["Relaxed HfMn₂: space group P6_3/mmc, 12 atoms in the primitive cell, 13.44 Å³ per atom, 11.87 g/cm³", "Neighbours: Hf has 12 Mn (3 at 2.83, 6 at 2.84 and 3 at 2.85 Å) and 4 Hf (3 at 2.96 and 1 at 2.99 Å). Mn1 has 6 Mn at 2.46 Å and 6 Hf at 2.83 Å [icosahedron]. Mn2 has 6 Mn (2 at 2.35, 2 at 2.46 and 2 at 2.47 Å) and 6 Hf (4 at 2.84 and 2 at 2.85 Å) [icosahedron].", "Formation energy: −0.303 eV per atom, from hcp Hf (space group P6_3/mmc) and fcc Mn (space group Fm-3m, not its usual form).", "Magnetism: no moments. Weak ones appear on a coarse mesh of k-points, but not on the finest.", "Band gap (AM05): none, so it is a metal. The density of states at the Fermi level, averaged over about 0.1 eV, is 1.33 per eV per atom."]}, "run_times": {"this_calculation": ["VASP, AM05 single point, 21 runs (12 atoms): from 75 s (196 k-points, light settings) to 12 min (196 k-points, spin-polarised, light settings) on 16 vCPUs, summing to 1.9 h.", "VASP, AM05 single point, 8 runs (24 atoms, spin-polarised): from 6.6 min (98 k-points, light settings) to 22 min (96 k-points, light settings) on 32 vCPUs, summing to 2.2 h.", "The learned potential PET-OMat, finite-difference Hessian to precondition DFT's relaxation, 9 runs: from 7 s to 15 s (both of those: 12 atoms) on 4 vCPUs (AMD EPYC), summing to 90 s.", "VASP, AM05 relaxation, 9 runs (12 atoms): from 5.9 min (144 k-points, 3 steps) to 33 min (144 k-points, spin-polarised, 8 steps) on 16 vCPUs, summing to 2.0 h.", "VASP, AM05 relaxation (24 atoms, 160 k-points, spin-polarised, 8 steps): 1.7 h on 32 vCPUs (AMD EPYC).", "VASP, AM05 single point with band energies (12 atoms, 320 k-points, bands at 88 k-points): 5.2 min on 16 vCPUs (AMD EPYC).", "Together these used 190 vCPU-hours."]}}